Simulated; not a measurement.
{"formula": "Ni3Cu2", "space_group": "R-3m", "property": "orbital make-up of the electronic states", "method": {"name": "r²SCAN, with Löwdin's projections of the states", "program": "our DFT code", "known_error": "In our tests on 61 crystals, our DFT code and VASP agreed within 0.05 eV on a centre and 1 point on a share nine times in ten, but another choice of orbitals often changes a share by 10 to 60% of itself, and typically moves a centre by 0.1 eV, or by 0.3 for an early metal's d and 0.7 for a metal's p."}, "notes": ["Our DFT code projects the states on free atoms' orbitals, made orthogonal by Löwdin's method, and our own script averages over energy, so counts and shares are approximate.", "A shell's centre is the mean energy of the middle 80% of its filled states, over all its element's atoms, and its marks are the means around their 10% and 90% points. Its count includes its share of the bonds, so a formally empty shell has one too.", "Energies are from the Fermi level, and states are counted down to −12 eV. A shell may have gaps between its marks, so its centre is a mean and needn't be a level. Weight in a distant band can pull a mark far out, and the centre too.", "Densities of states are of both spins, and are converged to about 5%, except beside narrow peaks and in dips. Those at the Fermi level are averaged over about 0.1 eV, so beside a steep edge they take in its tail.", "The rest of the states lies in shells that aren't named, such as most elements' outer s, or in no orbital, as between the atoms. Most metals' empty p shells aren't projected on, so their neighbours' counts and shares take in part of that weight.", "The remaining notes are on the crystal's structure and ground state.", "r²SCAN can give a metal moments that are too large, or that the real one lacks, and can choose the wrong order."], "caution": "The crystal's structure or ground state is in some doubt; see the notes after the results.", "values": {"filled_shells": {"Ni 3d": {"electrons_per_atom": 8.8, "centre_eV": -2.2, "lower_mark_eV": -4.2, "upper_mark_eV": -0.7}, "Cu 3d": {"electrons_per_atom": 9.8, "centre_eV": -3.04, "lower_mark_eV": -4.7, "upper_mark_eV": -1.6}}, "states_at_the_fermi_level_per_eV_per_atom": 0.67, "mean_states_per_eV_per_atom_in_ranges_from_the_fermi_level": {"−1.5 to 0 eV": 1.52, "−0.3 to 0 eV": 0.92, "0 to 0.3 eV": 0.8, "0 to 1.5 eV": 0.5}, "shares_at_the_fermi_level_percent": {"Ni 3d": 78, "Cu 3d": 6, "the rest": 16}, "states_at_the_fermi_level_per_eV_per_atom_of_its_element": {"Ni 3d": 0.87, "Cu 3d": 0.11}}, "structure": {"cell": {"a": 2.483, "c": 30.483}, "sites": [["Ni", "3a", 0, 0, 0], ["Ni", "6c", 0, 0, 0.3984], ["Cu", "6c", 0, 0, 0.2009]], "relaxed_in": "r²SCAN", "starting_structure": "a calculated one from the Alexandria database"}, "ground_state": {"method": "r²SCAN", "program": "our DFT code", "energy_above_hull_meV_per_atom": 20, "magnetic_order": "antiferromagnetic", "kind_of_order_is_decided_in_this_method": false}, "notes_on_the_results": {"notes": ["Within 1.5 eV of the Fermi level the density of states, per eV and atom and averaged over about 0.1 eV, is highest (2.52) at the lower end of that range. Within 1.5 eV of the Fermi level it is lowest (0.28) at the upper end of that range.", "The remaining notes are on the crystal's structure and ground state.", "The magnetic order is undecided, since the lowest states are too close to rank with confidence."]}, "run_times": {"this_property": ["Our DFT code, r²SCAN single point with density of states (10 atoms, 16×16×16 k-mesh, 30×30×30 k-mesh for the density of states, spin-polarised): 2.8 min on 16 vCPUs (AMD EPYC)."]}}